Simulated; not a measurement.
{"formula": "Ru2IrGa4", "space_group": "I4/mmm", "property": "plasma frequency and Fermi velocity", "method": {"name": "r²SCAN", "program": "The DFT code and BoltzTraP2 26.3.1", "known_error": "In our tests on 28 metals, its plasma frequencies missed the measured ones by 13% in the median and were mostly too high, most of all in the magnets Fe and FeSn, at 1.7 and 2.6 times the measured."}, "notes": ["BoltzTraP2 interpolated the bands from 180 irreducible k-points. The sums over the Fermi surface are at 300 K, without spin–orbit coupling. The plasma frequency is Drude's, unscreened. All electrons are taken to have one mean free path λ, which isn't calculated. Correlations that make electrons heavier are left out."], "values": {"plasma_frequency_eV": 4.5, "rms_fermi_velocity_1e5_m_per_s": 7.61, "resistivity_times_mean_free_path_1e-16_ohm_m2": 19.1, "lowest_plasma_frequency_eV": 3.89, "highest_plasma_frequency_eV": 4.78, "resistivity_times_mean_free_path_along_best_axis_1e-16_ohm_m2": 17.1, "resistivity_times_mean_free_path_along_worst_axis_1e-16_ohm_m2": 24.8}, "structure": {"cell": {"a": 5.906, "c": 6.006}, "sites": [["Ru", "4c", 0, 0.5, 0], ["Ir", "2a", 0, 0, 0], ["Ga", "8f", 0.25, 0.25, 0.25]], "relaxed_in": "r²SCAN", "starting_structure": "a calculated one from the Alexandria database"}, "ground_state": {"method": "r²SCAN", "program": "dft", "energy_above_hull_meV_per_atom": 54, "magnetic_order": "none"}, "notes_on_the_results": {"notes": ["The plasma frequency is 4.78 eV in the ab plane and 3.89 along c, with a root mean square of 4.50. On their own k-mesh, these sums have 0.20 states per eV and atom at the Fermi level.", "The resistivity times λ is 17.1 × 10⁻¹⁶ Ω m² in the ab plane and 24.8 along c, with a harmonic mean of 19.1."]}, "run_times": {"this_property": ["r²SCAN single point with band energies, 2 runs (7 atoms, 8×8×8 k-mesh): 12 s (bands at 75 k-points) and 15 s (bands at 180 k-points) on 4 vCPUs (AMD EPYC).", "r²SCAN single point with band energies (7 atoms, 8×8×8 k-mesh, bands at 320 k-points): 9 s on 16 vCPUs (AMD EPYC).", "BoltzTraP2, band interpolation and Boltzmann transport, 2 runs (7 atoms, 4 bands): 9 s (180 irreducible k-points) and 10 s (75 irreducible k-points) on 4 vCPUs (AMD EPYC).", "Together these used 5.5 vCPU-minutes."]}}